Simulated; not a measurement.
{"formula": "Y3InO6", "space_group": "R-3", "property": "band gap's change with temperature", "method": {"name": "the non-adiabatic theory of Allen, Heine and Cardona, with r²SCAN's electrons and harmonic phonons from displaced atoms in a supercell, and a learned potential's thermal expansion", "program": "VASP 6.6.1, with our DFT code for the Born charges, the electronic permittivity and the expansion's effect on the gap; UPET 0.3.1 for the learned potentials; phonopy 4.13.0 to test the phonons; and our own scripts for the force constants, the longest polar waves, Fröhlich's estimate and the expansion", "known_error": "In our tests on tetrahedral group IV, III–V and II–VI semiconductors, 12 slopes near 300 K were typically 12% off measurement, mostly too gentle, and 15 zero-point shifts 40% off (most against the values in Miglio et al., arXiv:2011.12765), mostly too large in size, but other crystals may err far more: in LiH the method missed nearly all of the gap's measured fall from 0 to 300 K."}, "notes": ["Each shift, and each change of the cell, is from the static crystal, whose atoms are at rest. A band edge's shift is positive upward in energy. The edges' wave vectors are the ground state's, and a real or warm crystal may order its valleys otherwise. Excitons, spin–orbit coupling and the phonons' anharmonicity are left out.", "The thermal expansion is by the quasi-harmonic approximation to first order, in the learned potential PET-OMAD, on a structure that the potential relaxed and DFT didn't. Its strains are put on the cell that is given, and DFT gives their effect on the gap.", "Such potentials' expansions are typically 10 to 20% off measurement, and sometimes far more, and they often err on which axis expands more.", "The phonons were calculated in one supercell, of 40 atoms and with one wave vector for its electrons, and interpolated to a mesh of 12×12×12, with a correction for longer polar waves.", "A broadening of the levels by 20 meV leaves the polar phonons' part of the slope unsure by about 20%, and usually too steep.", "Fröhlich's binding, αħω, is what the field of the polar phonons alone would give a carrier at its band edge, and is only for comparison. Its mass is the square of the mean of √m over directions and over the edge's bands, a polar phonon's energy from the edge.", "A band edge's k is in the reciprocal vectors of the cell that is given.", "The gap at 300 K is the ground state's gap plus the shift, so it has that gap's error.", "The remaining notes are on the crystal's structure and ground state.", "The gap in r²SCAN is typically 20 to 30% too narrow, by our tests."], "caution": "Some of these results are doubtful; see the notes after them.", "values": {"slope_at_300_K_meV_per_K": -0.71, "zero_point_shift_meV": -494, "shift_at_300_K_meV": -604, "change_from_0_to_300_K_meV": -110, "band_gap_at_300_K_in_r²SCAN_eV": 3.63, "by_vibrations_at_a_fixed_lattice": {"slope_at_300_K_meV_per_K": -0.6, "zero_point_shift_meV": -457, "shift_at_300_K_meV": -549}, "by_thermal_expansion": {"slope_at_300_K_meV_per_K": -0.12, "zero_point_shift_meV": -37, "shift_at_300_K_meV": -55}, "valence_edge_at_a_fixed_lattice": {"at": "the zone-boundary point k = (0.5, 0.5, 0)", "slope_at_300_K_meV_per_K": 0.29, "zero_point_shift_meV": 284, "shift_at_300_K_meV": 328}, "conduction_edge_at_a_fixed_lattice": {"at": "Γ", "slope_at_300_K_meV_per_K": -0.31, "zero_point_shift_meV": -173, "shift_at_300_K_meV": -221}, "frohlich_coupling": {"hole": 5.6, "electron": 1.7}, "frohlich_binding_meV": {"hole": 406, "electron": 121}, "frohlich_mass_m_e": {"hole": 5.3, "electron": 0.47}, "mean_electronic_permittivity": 3.8, "mean_static_permittivity": 11.5, "mean_polar_phonon_meV": 73, "mean_phonon_meV": 40, "rms_displacement_along_one_axis_pm": {"O": {"0 K": 5.5, "300 K": 7.9}, "Y": {"0 K": 3.4, "300 K": 6.6}, "In": {"0 K": 3.2, "300 K": 6.5}}, "volume_change_in_a_learned_potential_percent": {"0 K": 0.65, "300 K": 0.96}, "axes_change_at_300_K_in_a_learned_potential_percent": {"a": 0.33, "c": 0.29}}, "measured": ["Measured on Y1.5In0.5O3 (alloy, Ia-3): band gap 4.7 eV (film, UV-vis transmission)."], "structure": {"cell": {"a": 9.52, "c": 11.063}, "sites": [["Y", "18f", 0.0407, 0.2665, 0.2065], ["In", "3a", 0, 0, 0], ["In", "3b", 0, 0, 0.5], ["O", "18f", 0.0267, 0.2136, 0.4028], ["O", "18f", 0.028, 0.1872, 0.8752]], "relaxed_in": "r²SCAN", "starting_structure": "a calculated one from the Alexandria database"}, "ground_state": {"method": "r²SCAN", "program": "our DFT code", "energy_above_hull_meV_per_atom": 9, "band_gap_eV": 4.23, "magnetic_order": "none"}, "notes_on_the_results": {"notes": ["A second learned potential, PET-MAD, gives its own expansion, likewise of a structure that it relaxed, which moves the gap by −34 meV at 0 K and −50 meV at 300 K, with a slope of −0.104 meV/K.", "Halving that mesh moves the shifts at 0 and 300 K by 14 and 10 meV, and the slope by 0.04 meV/K.", "Another valley lies close to the valence edge, and may shift differently.", "A hole couples so strongly that it may well trap itself, which this theory leaves out.", "In VASP's runs for the vibrations, the gap between the wave vectors of the ground state's edges is 4.23 eV before any shift.", "The remaining notes are on the crystal's structure and ground state.", "Learned potentials relaxed some other structures of this formula and put them higher, and DFT didn't calculate them, so one may still be lower."]}, "run_times": {"this_property": ["Our DFT code, r²SCAN single point (20 atoms, 32 k-points): 5 s on 4 vCPUs (AMD EPYC 9R45).", "Our DFT code, r²SCAN DFPT permittivity and Born charges with their ground state (20 atoms, 32 k-points, further k-points of its own for the field's response): 38 s on 4 vCPUs (Intel Xeon 6975P-C).", "The learned potential PET-OMAD, relaxation, and quasi-harmonic phonons in supercells (20-atom unit cell): 4.7 min on 4 vCPUs (AMD EPYC).", "Our DFT code, r²SCAN single point, 7 runs (20 atoms, 128 k-points): 11 to 18 s each on 4 vCPUs (AMD EPYC), summing to 1.7 min.", "Our DFT code, r²SCAN single point with band energies, 7 runs (20 atoms, 32 k-points, bands at 39 k-points): 6 to 9 s each on 16 vCPUs, summing to 51 s.", "The learned potential PET-MAD, relaxation, and quasi-harmonic phonons in supercells (20-atom unit cell): 4.3 min on 4 vCPUs (AMD EPYC).", "Our DFT code, r²SCAN single point with band energies, 2 runs (20 atoms, 32 k-points, bands at 19 k-points): 10 to 12 s each on 4 vCPUs (AMD EPYC)."]}}